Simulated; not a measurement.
{"formula": "La2Pt3Sn5", "space_group": "Cmc2_1", "property": "relaxed structure and formation energy", "method": {"name": "r²SCAN", "program": "our DFT code", "known_error": "On alloys and other crystals with few anions or none in our tests, it missed measured formation enthalpies by 0.05 eV per atom and volumes by 1.5% on average. Its competing phases and elements may have used any of our builds. Put on one zero, their energies agreed within 0.13 meV per atom in nine of ten, but about one magnetic run in fifty ended in another state."}, "notes": ["A learned potential took the relaxation's first steps, and DFT finished it. No distortion of lower symmetry was looked for, except any that an order of spins or orbitals brings, so the crystal may be unstable against one.", "The values with spin–orbit coupling rest on a further run, with no atom moved. All the others leave it out. In our tests on six compounds, our DFT code and VASP differed by 0.01 eV per atom on average in the coupling's effect on the formation energy.", "The hull is built from a list of measured and predicted phases of these elements, in the same method. Most of those were relaxed by a learned potential and then loosely by DFT, which in a few left the potential's cell as it was.", "In our tests the cohesive energies of 22 transition metals missed by 0.4 eV per atom on average, and a compound carries its elements' errors in proportion.", "The states at the Fermi level are averaged over about 0.1 eV.", "A label such as La1 counts that element's sites, in the structure's order.", "The formation energy is relative to double hcp La, fcc Pt and grey Sn.", "Our list of phases has no other structure of this formula, so none was compared.", "r²SCAN puts grey tin, the reference for Sn, about 0.1 eV per atom too far below white tin, the metal (against the real difference in Mehl et al., arXiv:2010.07168). So a metal's formation energy can be about 0.1 eV too high for each Sn atom, as our fit to measured intermetallics also finds, with a wide scatter. That changes its energy above the hull only where elemental Sn is a competing phase."], "structure": {"cell": {"a": 4.633, "b": 26.778, "c": 7.433}, "sites": [["La", "4a", 0, 0.0238, 0], ["La", "4a", 0, 0.3276, 0.0124], ["Pt", "4a", 0, 0.1059, 0.7407], ["Pt", "4a", 0, 0.2778, 0.5341], ["Pt", "4a", 0, 0.4473, 0.7824], ["Sn", "4a", 0, 0.0971, 0.3692], ["Sn", "4a", 0, 0.2045, 0.8177], ["Sn", "4a", 0, 0.2114, 0.2355], ["Sn", "4a", 0, 0.3793, 0.4917], ["Sn", "4a", 0, 0.4508, 0.1621]], "relaxed_in": "r²SCAN", "before_relaxation": {"source": "a calculated one from the Alexandria database", "space_group": "Cmc2_1", "cell": {"a": 4.654, "b": 26.867, "c": 7.471}, "sites": [["La", "4a", 0, 0.0235, 0], ["La", "4a", 0, 0.3278, 0.0205], ["Pt", "4a", 0, 0.1057, 0.7417], ["Pt", "4a", 0, 0.2773, 0.5387], ["Pt", "4a", 0, 0.4484, 0.784], ["Sn", "4a", 0, 0.0975, 0.3678], ["Sn", "4a", 0, 0.2047, 0.8213], ["Sn", "4a", 0, 0.2107, 0.2411], ["Sn", "4a", 0, 0.3793, 0.4965], ["Sn", "4a", 0, 0.451, 0.1634]]}}, "values": {"formation_energy_eV_per_atom": -0.873, "energy_above_hull_meV_per_atom": 30, "cohesive_energy_eV_per_atom": 4.99, "band_gap_eV": 0.0, "states_at_fermi_level_per_eV_per_atom": 0.23, "unenhanced_sommerfeld_coefficient_mJ_per_K2_per_mol_of_atoms": 0.55, "density_g_per_cm3": 10.49, "volume_Å3_per_atom": 23.05, "magnetic_order": "none", "formation_energy_with_spin_orbit_eV_per_atom": -0.857, "band_gap_with_spin_orbit_eV": 0.0, "states_at_fermi_level_with_spin_orbit_per_eV_per_atom": 0.23, "dimensions_of_bonding": 3, "is_polar": true, "nearest_neighbours_Å": {"Pt–Sn": 2.68, "La–Pt": 2.92, "La–Sn": 3.25}, "neighbours": {"La1": "6 Pt at 2.92 to 3.91 Å, 8 Sn at 3.26 to 3.48 Å and 2 La at 3.93 Å", "La2": "10 Sn at 3.25 to 3.82 Å and 6 Pt at 3.38 to 3.80 Å [1 more Sn at 4.11 Å]", "Pt1": "6 Sn at 2.70 to 3.00 Å and 3 La (1 at 2.92 and 2 at 3.38 Å)", "Pt2": "7 Sn at 2.74 to 2.88 Å and 2 La at 3.65 Å", "Pt3": "5 Sn at 2.68 to 2.87 Å and 5 La (2 at 3.22, 2 at 3.49 and 1 at 3.63 Å)", "Sn1": "3 Pt (2 at 2.68 and 1 at 2.77 Å), 1 Sn at 3.22 Å and 4 La (2 at 3.25, 1 at 3.37 and 1 at 3.38 Å)", "Sn2": "4 Pt (1 at 2.70, 2 at 2.86 and 1 at 2.88 Å), 5 Sn (1 at 3.11, 2 at 3.29 and 2 at 3.47 Å) and 3 La (2 at 3.35 and 1 at 3.60 Å)", "Sn3": "3 Pt (2 at 2.77 and 1 at 2.84 Å), 4 Sn (1 at 3.11, 1 at 3.22 and 2 at 3.29 Å) and 3 La (2 at 3.27 and 1 at 3.52 Å)", "Sn4": "4 Pt (1 at 2.74, 1 at 2.83 and 2 at 3.00 Å), 3 Sn (1 at 3.11 and 2 at 3.47 Å) and 3 La (2 at 3.48 and 1 at 3.82 Å) [4 more Sn at 3.69 to 3.81 Å]", "Sn5": "4 Pt (1 at 2.82, 2 at 2.83 and 1 at 2.87 Å), 3 Sn (1 at 3.11 and 2 at 3.43 Å) and 5 La (2 at 3.26 and 3 at 3.48 Å)"}, "lowest_mixture_of_other_formulas": [{"formula": "La3Pt4Sn6", "space_group": "P2_1/m", "share_of_atoms": 0.78, "formation_energy_eV_per_atom": -0.992, "structure_is_by_analogy": true}, {"formula": "La4Pt12Sn25", "space_group": "Im-3", "share_of_atoms": 0.205, "formation_energy_eV_per_atom": -0.635, "structure_is_by_analogy": true}, {"formula": "Sn", "share_of_atoms": 0.015}], "energy_above_that_mixture_meV_per_atom": 30}, "notes_on_the_results": {"notes": ["The relaxed crystal is itself among the listed phases, one from Alexandria.", "No lower state came from starting with parallel spins.", "It has no gap, as the valence and conduction bands overlap, by at least 0.44 eV.", "With spin–orbit coupling it has no gap, as the valence and conduction bands overlap by at least 0.36 eV. Without it there is none, as they overlap by at least 0.44 eV. The two overlaps come from different k-points, so a change in them needn't all be the coupling's."]}, "run_times": {"relaxation_and_ground_state": ["The learned potential PET-MAD, first guess at the structure, which DFT may not use (20 atoms): 9 s on 4 vCPUs (Intel Xeon).", "Our DFT code, r²SCAN single point, 4 runs (20 atoms): from 38 s (80 k-points, light settings) to 3.6 min (288 k-points) on 4 vCPUs, summing to 8.6 min.", "Our DFT code, r²SCAN single point (20 atoms, 80 k-points, spin-polarised, light settings): 28 s on 16 vCPUs (AMD EPYC).", "Our DFT code, r²SCAN relaxation (20 atoms, 135 k-points, 5 steps): 5.7 min on 4 vCPUs (Intel Xeon Platinum 8124M).", "Our DFT code, r²SCAN single point with band energies, 2 runs (20 atoms, 120 k-points): 37 s (bands at 44 k-points) and 90 s (bands at 118 k-points) on 16 vCPUs (AMD EPYC).", "Our DFT code, r²SCAN single point with band energies (20 atoms, 120 k-points, bands at 47 k-points): 3.0 min on 4 vCPUs (Intel Xeon Platinum 8375C).", "Our DFT code, r²SCAN single point with density of states (20 atoms, 80 k-points, 640-point k-mesh for the density of states): 99 s on 4 vCPUs (AMD EPYC 9R45).", "Our DFT code, r²SCAN+SOC single point with density of states (20 atoms, 80 k-points, 640-point k-mesh for the density of states): 4.4 min on 16 vCPUs (AMD EPYC).", "Our DFT code, r²SCAN+SOC single point with band energies (20 atoms, 80 k-points, bands at 13 k-points): 6 s on one H100 GPU.", "Together these used 3.1 vCPU-hours and 6 s of an H100."]}}